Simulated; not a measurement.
{"formula": "Mn5P4", "space_group": "I4/m", "property": "Bader charges", "method": {"name": "r²SCAN, with Bader's analysis of the density", "program": "our DFT code", "known_error": "In our tests on over 100 crystals, our DFT code's and VASP's mean charges of an element differed by 0.01 e in the median, and by about 0.3 e at most, in perchlorates, where our DFT code's match a calculation with all the electrons."}, "notes": ["Sites are numbered by element in the order of the structure's list, and are given only where an element's atoms differ by 0.05 e or more.", "A Bader charge is not an oxidation state: in a salt it's usually smaller, and in an alloy it also counts how the atoms share the space.", "Our own script averages the atoms' charges, and gives any maximum of the density on a bond between two like atoms of a non-metal or metalloid to those atoms.", "Electrons between the atoms, as in an electride, count as an atom's unless the density has a maximum there.", "The remaining notes are on the crystal's structure and ground state.", "r²SCAN can give a metal moments that are too large, or that the real one lacks, and can choose the wrong order.", "r²SCAN's large moments on Mn made several metals' volumes over 5% too large in our tests."], "structure": {"cell": {"a": 8.931, "c": 3.432}, "sites": [["Mn", "2a", 0, 0, 0], ["Mn", "8h", 0.2937, 0.3783, 0], ["P", "8h", 0.0603, 0.2583, 0]], "relaxed_in": "r²SCAN", "starting_structure": "a calculated one from the Alexandria database"}, "values": {"mean_charges_e": {"Mn": 0.79, "P": -0.99}, "charges_of_unlike_sites_e": {"Mn1": 0.57, "Mn2": 0.85}, "mean_basin_volumes_Å3": {"Mn": 10.8, "P": 20.8}}, "ground_state": {"method": "r²SCAN", "program": "our DFT code", "energy_above_hull_meV_per_atom": 52, "magnetic_order": "antiferromagnetic"}, "run_times": {"this_property": ["Our DFT code, r²SCAN single point with Bader charges (18 atoms, 324 k-points, spin-polarised): 39 s on 16 vCPUs (AMD EPYC)."]}}